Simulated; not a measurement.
{"series": "CC(CF3)O*, on the clean faces of conductors", "what_changes": "the face", "about": "These values are gathered from the members' own records, and the series may have further members that aren't given here. A pair of members is compared in the methods that have both. The methods disagree on it if two put it in opposite orders, each by more than any stated margin, and it's otherwise too close to tell if one is within that margin. Signs are counted likewise. A percentage is null where the mean size is within the margin. Agreement between methods doesn't show that they're right.", "quantities": [{"quantity": "the energy of 3 CH4(g) + H2O(g) + 3 HF(g) → CC(CF3)O* + 8.5 H2(g), in eV", "methods_and_checks": ["Plane-wave PAW DFT. rev-vdW-DF2 made the structures and vibrations, from starts that learned potentials proposed, and r²SCAN+rVV10, optB88-vdW and RPBE are single points on those structures. optB88-vdW is close kin to rev-vdW-DF2, so their agreement shows little, and RPBE has no dispersion, so it binds large fragments too weakly. A star marks what is adsorbed. Each fragment is alone in its cell on a clean face, where a film that grows is crowded and rough. Energies are electronic, with no zero-point energy unless they say so. Against 9 binding energies of H, O and small molecules on Ru, Rh and Ir, derived from measurements, the mean absolute error was 0.33 eV (29% of the mean size) in rev-vdW-DF2, 0.49 (43%) in r²SCAN+rVV10, 0.33 (29%) in optB88-vdW and 0.29 (25%) in RPBE. In rev-vdW-DF2, all of them were too strong. RPBE's error is mostly that of NH₃ and two alkanes, which it binds too weakly or not at all. In rev-vdW-DF2, 7 differences between them of over 0.2 eV (0.61 on average) were 25% off, and 100% had the right sign. So rev-vdW-DF2 missed our pass mark (0.2 eV and 25%, with differences under 50% off and 85% right in sign). Trends between faces are barely tested. No measured case had a halogen, a precursor or a large ligand, or was on Mo or a compound."], "members": [{"member": "Ir(100)", "rev-vdW-DF2": 4.93, "r²SCAN+rVV10": 5.17, "optB88-vdW": 4.86, "RPBE": 6.63}, {"member": "Ir(111)", "rev-vdW-DF2": 5.14, "r²SCAN+rVV10": 5.34, "optB88-vdW": 5.08, "RPBE": 6.89}, {"member": "Ir(211)", "rev-vdW-DF2": 4.63, "r²SCAN+rVV10": 4.8, "optB88-vdW": 4.6, "RPBE": 6.48}, {"member": "Rh(100)", "rev-vdW-DF2": 4.97, "r²SCAN+rVV10": 5.19, "optB88-vdW": 4.89, "RPBE": 6.64}, {"member": "Rh(111)", "rev-vdW-DF2": 5.12, "r²SCAN+rVV10": 5.33, "optB88-vdW": 5.03, "RPBE": 6.85}, {"member": "Rh(211)", "rev-vdW-DF2": 4.5, "r²SCAN+rVV10": 4.63, "optB88-vdW": 4.44, "RPBE": 6.41}, {"member": "Ru(0001)", "rev-vdW-DF2": 4.68, "r²SCAN+rVV10": 4.94, "optB88-vdW": 4.59, "RPBE": 6.43}], "agreement": {"margin": 0.05, "all methods but RPBE": {"on_each_member's_sign": {"agree": 7, "disagree": 0}, "on_each_pair's_order": {"agree": 18, "disagree": 0, "too_close_to_tell": 3}}, "all methods": {"on_each_member's_sign": {"agree": 7, "disagree": 0}, "on_each_pair's_order": {"agree": 17, "disagree": 0, "too_close_to_tell": 4}}, "r²SCAN+rVV10 against rev-vdW-DF2": {"on_each_member's_sign": {"agree": 7, "disagree": 0}, "on_each_pair's_order": {"agree": 18, "disagree": 0, "too_close_to_tell": 3}, "mean_difference": 0.204, "mean_absolute_difference_as_percent_of_the_mean_size": 4.2, "mean_absolute_difference_in_changes_between_members_as_percent_of_their_mean_size": 17.2}, "optB88-vdW against rev-vdW-DF2": {"on_each_member's_sign": {"agree": 7, "disagree": 0}, "on_each_pair's_order": {"agree": 18, "disagree": 0, "too_close_to_tell": 3}, "mean_difference": -0.0686, "mean_absolute_difference_as_percent_of_the_mean_size": 1.4, "mean_absolute_difference_in_changes_between_members_as_percent_of_their_mean_size": 8.2}, "RPBE against rev-vdW-DF2": {"on_each_member's_sign": {"agree": 7, "disagree": 0}, "on_each_pair's_order": {"agree": 17, "disagree": 0, "too_close_to_tell": 4}, "mean_difference": 1.77, "mean_absolute_difference_as_percent_of_the_mean_size": 36.4, "mean_absolute_difference_in_changes_between_members_as_percent_of_their_mean_size": 32.6}}}]}